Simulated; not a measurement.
{"material": "Rh₂Si on AlSb(110)", "family": "semiconductors under one contact", "design": {"semiconductor": "AlSb", "face": "(110)", "contact": "Rh2Si"}, "name": "Rh₂Si on AlSb(110)", "semiconductor": "AlSb", "semiconductor_face": "(110)", "contact": "Rh2Si", "contact_structure": "Co₂Si type", "contact_space_group": "Pnma", "spin": "none, so any magnetic order is left out", "terminating_element": null, "segregated_element": null, "method": "Periodic cells of alternating semiconductor and contact, each with two interfaces and its own orientation of the contact, which takes the strain. The learned potential PET-MAD chose each cell's endings and arrangement. Our DFT code then relaxed all but the semiconductor's middle in r²SCAN (PAW, 480 eV). A barrier joins r²SCAN's Fermi level to the bulk's HSE06 band edges through the electrostatic potential in that middle, with spin–orbit coupling in the valence edge. It and the interface energy are means of the cell's two interfaces. The interface energy is against the bulk semiconductor and the strained contact, whose strain energy is the learned potential's, at the chemical potentials given, which are in the middle of any range that is left free, and against the pure element for any added atoms. That with no reservoir has each cell at the potentials that favour it least, of those that the two crystals allow. A relaxation has settled once its forces are under 0.12 eV/Å and the next step promises under 0.03 eV, or once they are under 0.35 eV/Å and two steps have gained under 0.03 eV.", "check_against_measurements": {"summary": "The calculated electron barriers were compared with 84 published values, for cleanly laid metals and a few silicides on 16 semiconductors, and their difference between two semiconductors under one contact was 0.42 eV off (root mean square), or 0.38 eV without two partly finished cases. Diamond, SiC, GaN and ZnO were then set aside, as their barriers had been 0.6 to 1.2 eV off in separate checks of changing the contact, and on the other eleven it was 0.30 eV off, against 0.58 eV for predicting none, with barriers that were 0.16 eV too low on average, and nearly 0.4 eV on ZnS, ZnTe and CdTe. The difference between two contacts on one III–V crystal was worse than predicting none, and so was that between two nitrides or other such compounds on Si or Ge. On Ge, counting a later comparison, six of the seven contacts that were calculated under 0.35 eV measure 0.49 to 0.60. The ordered alloys, InAs, GaSb, AlSb, AlP, BP, BAs, BeTe, CdSe, the polar faces of CdS, compound contacts on any of these but Si and Ge, hole barriers, interface energies and the effect of changing the face are unchecked.", "properties": {"electron barrier": {"bar": "missed, with an error in a change of 0.42 eV, against a bar of 0.40 and 1.50 for predicting no change, once two partly finished cases are counted", "least_change_taken_as_resolved": "0.45 eV"}}, "failed": {"a barrier's change between two contacts on one III–V crystal": "an error in a change of 0.22 eV, against a bar of 0.40 and 0.17 for predicting no change", "a barrier's change between two nitrides or other such compounds on Si or Ge": "an error in a change of 0.36 eV, against a bar of 0.40 and 0.26 for predicting no change"}}, "notes": ["every interface is clean and at 0 K; the search lets the outer 3 to 4 Å of each crystal mix, which for a reactive metal can take up most or all of the contact, as that may be only 11 Å thick", "the search is short and can miss the lowest arrangement, and the barriers have no image lowering or band bending", "the k-mesh is shifted to leave out the zone's centre, so states at a band's very edge aren't sampled; a negative barrier means that the Fermi level lies in the band, and its size is rough", "VASP supplied the band edges' small steps from the k-mesh to the true extrema, and the spin–orbit shift"], "electron_barrier_eV": 0.92, "hole_barrier_eV": 0.65, "hse06_band_gap_eV": 1.57, "interface_energy_J_per_m2": 0.51, "interface_energy_with_no_reservoir_J_per_m2": 0.58, "values_are": "means over the cells", "cells_without_a_result": 0, "barrier_standard_error_eV": 0.19, "barrier_standard_error_is": "from these cells' scatter", "chemical_potentials_against_the_elements_eV": {"Al": -0.27, "Sb": -0.27, "Rh": -0.56, "Si": -1.12}, "cells": [{"contact_face": "(001)", "contact_strains_percent": [-1.9, -3.5], "area_angstrom2": 81.0, "formula": "Al39Rh81Sb36Si40", "electron_barrier_eV": 1.11, "hole_barrier_eV": 0.46, "interface_energy_J_per_m2": 0.28, "rough_electron_barriers_at_the_semiconductors_upper_and_lower_faces_from_the_field_in_its_middle_eV": [1.2, 1.02], "depth_of_the_deepest_atom_whose_bonding_differs_from_the_bulks_angstrom": 4.3, "k_mesh": [4, 4, 1], "largest_force_eV_per_angstrom": 0.088, "relaxation_settled": true, "thickest_mixed_layer_angstrom": 1.2, "contact_atoms": 121, "contact_atoms_over_3.6_angstrom_from_the_semiconductors": 82, "structure_from_the_learned_potential": {"lattice_angstrom": [[4.37, 6.18, 0.0], [-8.74, 6.18, 0.0], [4.227, 1.356, 45.057]], "species": ["Rh", "Rh", "Rh", "Rh", "Si", "Si", "Si", "Si", "Rh", "Rh", "Rh", "Rh", "Si", "Rh", "Si", "Si", "Rh", "Rh", "Si", "Rh", "Rh", "Rh", "Rh", "Al", "Al", "Rh", "Al", "Sb", "Al", "Al", "Rh", "Sb", "Sb", "Sb", "Al", "Al", "Sb", "Sb", "Al", "Sb", "Al", "Sb", "Sb", "Al", "Al", "Al", "Al", "Sb", "Sb", "Sb", "Al", "Al", "Al", "Sb", "Sb", "Sb", "Al", "Al", "Al", "Sb", "Sb", "Sb", "Al", "Al", "Al", "Sb", "Sb", "Sb", "Al", "Al", "Al", "Sb", "Sb", "Sb", "Al", "Al", "Al", "Sb", "Sb", "Sb", "Al", "Sb", "Al", "Sb", "Sb", "Al", "Sb", "Al", "Sb", "Al", "Sb", "Al", "Sb", "Sb", "Sb", "Al", "Rh", "Rh", "Al", "Al", "Al", "Al", "Rh", "Rh", "Rh", "Rh", "Si", "Si", "Si", "Si", "Rh", "Rh", "Rh", "Rh", "Rh", "Rh", "Si", "Si", "Si", "Si", "Rh", "Rh", "Rh", "Rh", "Rh", "Rh", "Rh", "Rh", "Si", "Si", "Si", "Si", "Rh", "Rh", "Rh", "Rh", "Rh", "Rh", "Rh", "Rh", "Si", "Si", "Si", "Si", "Rh", "Rh", "Rh", "Rh", "Rh", "Rh", "Rh", "Rh", "Si", "Si", "Si", "Si", "Rh", "Rh", "Rh", "Rh", "Rh", "Rh", "Rh", "Rh", "Si", "Si", "Si", "Si", "Rh", "Rh", "Rh", "Rh", "Rh", "Rh", "Rh", "Rh", "Si", "Si", "Si", "Si", "Rh", "Rh", "Rh", "Rh", "Rh", "Rh", "Rh", "Rh", "Si", "Si", "Si", "Si", "Rh", "Rh", "Rh", "Rh"], "cartesian_positions_angstrom": [[-0.167, 8.497, -16.404], [-2.388, 5.331, -16.337], [-4.564, 11.513, -16.314], [-6.698, 8.455, -16.219], [-2.357, 3.037, -15.852], [-4.513, 9.185, -15.711], [-6.749, 6.147, -15.638], [-0.314, 6.233, -15.696], [-0.521, 1.718, -15.375], [1.56, 4.912, -15.373], [-2.6, 7.843, -15.324], [-4.846, 4.823, -15.215], [3.352, 5.94, -14.185], [1.32, 7.509, -14.191], [-0.874, 8.976, -14.162], [1.033, 2.955, -14.146], [-0.989, 4.244, -14.131], [-3.034, 10.355, -14.078], [-3.057, 5.823, -14.023], [-4.945, 7.352, -13.964], [-5.646, 9.918, -13.297], [-7.678, 6.881, -13.285], [-1.124, 6.858, -13.103], [1.079, 5.354, -12.867], [-5.612, 5.245, -12.811], [-3.521, 3.786, -12.733], [-1.21, 2.059, -12.74], [-3.092, 8.398, -12.265], [-4.252, 11.353, -11.942], [-1.51, 4.834, -11.727], [0.644, 3.26, -11.738], [-5.993, 7.732, -11.481], [0.768, 7.664, -11.287], [-4.648, 4.662, -10.319], [-2.406, 9.313, -9.725], [1.982, 3.324, -9.547], [-4.51, 10.901, -9.41], [-0.604, 4.065, -9.36], [-4.342, 6.087, -7.783], [-2.182, 1.754, -7.766], [0.09, 6.154, -7.72], [-2.155, 7.64, -7.677], [-6.501, 7.688, -7.598], [-0.059, 0.232, -7.419], [-2.185, 9.27, -5.463], [-6.555, 9.27, -5.463], [-2.185, 3.09, -5.463], [-4.37, 4.635, -5.463], [-4.37, 10.816, -5.463], [0.0, 4.635, -5.463], [-4.37, 6.18, -3.278], [-4.37, 12.361, -3.278], [0.0, 6.18, -3.278], [-2.185, 7.725, -3.278], [-6.555, 7.725, -3.278], [2.185, 7.725, -3.278], [-2.185, 9.27, -1.092], [-6.555, 9.27, -1.092], [-2.185, 3.09, -1.092], [-4.37, 4.635, -1.092], [-4.37, 10.816, -1.092], [0.0, 4.635, -1.092], [-4.37, 6.18, 1.092], [-8.74, 6.18, 1.092], [0.0, 6.18, 1.092], [-2.185, 7.725, 1.092], [-6.555, 7.725, 1.092], [2.185, 7.725, 1.092], [-2.185, 9.27, 3.278], [-6.555, 9.27, 3.278], [-2.185, 3.09, 3.278], [-4.37, 4.635, 3.278], [-4.37, 10.816, 3.278], [0.0, 4.635, 3.278], [-4.37, 6.18, 5.463], [-8.74, 6.18, 5.463], [0.0, 6.18, 5.463], [-2.185, 7.725, 5.463], [-6.555, 7.725, 5.463], [2.185, 7.725, 5.463], [-2.187, 9.399, 7.539], [0.03, 4.567, 7.582], [-2.219, 3.17, 7.569], [-4.416, 10.811, 7.68], [-4.379, 4.724, 7.727], [-6.548, 9.188, 7.733], [-2.219, 7.72, 9.545], [-0.009, 6.241, 9.628], [-2.09, 1.537, 9.642], [-4.307, 12.181, 9.992], [-6.575, 7.691, 9.993], [-4.364, 6.105, 10.126], [1.54, 4.803, 11.469], [-2.411, 10.569, 11.754], [-1.616, 5.446, 11.944], [-2.098, 2.533, 12.066], [-2.884, 8.027, 12.1], [-4.102, 4.519, 12.114], [-7.01, 8.254, 12.748], [-4.785, 11.434, 12.904], [-0.428, 8.3, 12.949], [-4.765, 6.746, 13.099], [-0.177, 3.678, 13.31], [1.742, 6.647, 13.435], [-6.971, 5.99, 14.071], [-4.881, 9.086, 14.156], [-0.624, 1.518, 14.172], [-4.95, 4.512, 14.334], [-2.666, 7.707, 14.376], [1.89, 4.356, 14.361], [-2.824, 3.136, 14.381], [-0.793, 6.206, 14.396], [1.264, 2.368, 15.385], [3.534, 5.639, 15.401], [-3.278, 5.692, 15.482], [-0.925, 8.732, 15.538], [0.954, 7.353, 15.797], [-3.422, 10.448, 15.87], [-1.328, 4.346, 15.864], [-5.581, 7.334, 15.916], [0.921, 5.032, 16.418], [-1.248, 1.991, 16.449], [-5.704, 5.063, 16.533], [-3.45, 8.203, 16.533], [-7.812, 6.598, 17.305], [-3.428, 3.536, 17.29], [-5.63, 9.694, 17.23], [-1.266, 6.596, 17.248], [0.969, 2.712, 17.945], [-3.405, 5.812, 17.993], [3.154, 5.8, 17.964], [-1.217, 8.894, 18.03], [-5.345, 7.185, 18.316], [-0.954, 4.086, 18.27], [-3.181, 10.269, 18.328], [1.218, 7.163, 18.24], [-0.636, 1.529, 19.316], [-5.009, 4.628, 19.327], [1.565, 4.609, 19.303], [-2.818, 7.702, 19.328], [-6.943, 5.993, 19.644], [-2.563, 2.89, 19.6], [-4.772, 9.083, 19.634], [-0.372, 5.984, 19.604], [-6.925, 8.293, 20.331], [-2.538, 5.191, 20.315], [-4.738, 11.385, 20.336], [-0.351, 8.284, 20.309], [-4.728, 6.742, 21.1], [-0.357, 3.654, 21.075], [-2.54, 9.832, 21.095], [1.824, 6.741, 21.071], [-0.385, 1.352, 21.772], [-4.745, 4.436, 21.781], [1.805, 4.44, 21.765], [-2.564, 7.528, 21.783], [-7.19, 6.164, 22.09], [-2.813, 3.068, 22.072], [-5.001, 9.253, 22.088], [-0.63, 6.162, 22.069], [1.206, 2.544, 23.122], [-3.157, 5.629, 23.129], [3.391, 5.633, 23.12], [-0.973, 8.719, 23.127], [-5.591, 7.353, 23.435], [-1.223, 4.264, 23.416], [-3.406, 10.441, 23.437], [0.962, 7.354, 23.42], [-1.252, 1.964, 24.12], [-5.612, 5.049, 24.12], [0.929, 5.059, 24.113], [-3.426, 8.136, 24.125], [-7.792, 6.592, 24.885], [-3.442, 3.517, 24.881], [-5.606, 9.679, 24.874], [-1.256, 6.602, 24.886], [0.946, 2.718, 25.565], [-3.392, 5.804, 25.616], [3.147, 5.824, 25.56], [-1.213, 8.884, 25.601], [-5.327, 7.16, 25.886], [-0.998, 4.095, 25.883], [-3.139, 10.256, 25.883], [1.192, 7.197, 25.888], [-0.651, 1.533, 26.909], [-4.992, 4.595, 26.941], [1.539, 4.637, 26.848], [-2.803, 7.712, 26.966], [-6.929, 5.976, 27.217], [-2.586, 2.907, 27.23], [-4.742, 9.07, 27.196], [-0.403, 6.004, 27.218], [-6.91, 8.298, 27.88], [-2.525, 5.198, 27.991], [-4.728, 11.361, 27.885], [-0.345, 8.266, 27.998]]}, "structure_relaxed_in_r2scan": {"lattice_angstrom": [[4.37, 6.18, 0.0], [-8.74, 6.18, 0.0], [4.234, 1.329, 45.071]], "species": ["Rh", "Rh", "Rh", "Rh", "Si", "Si", "Si", "Si", "Rh", "Rh", "Rh", "Rh", "Si", "Rh", "Si", "Si", "Rh", "Rh", "Si", "Rh", "Rh", "Rh", "Rh", "Al", "Al", "Rh", "Al", "Sb", "Al", "Al", "Rh", "Sb", "Sb", "Sb", "Al", "Al", "Sb", "Sb", "Al", "Sb", "Al", "Sb", "Sb", "Al", "Al", "Al", "Al", "Sb", "Sb", "Sb", "Al", "Al", "Al", "Sb", "Sb", "Sb", "Al", "Al", "Al", "Sb", "Sb", "Sb", "Al", "Al", "Al", "Sb", "Sb", "Sb", "Al", "Al", "Al", "Sb", "Sb", "Sb", "Al", "Al", "Al", "Sb", "Sb", "Sb", "Al", "Sb", "Al", "Sb", "Sb", "Al", "Sb", "Al", "Sb", "Al", "Sb", "Al", "Sb", "Sb", "Sb", "Al", "Rh", "Rh", "Al", "Al", "Al", "Al", "Rh", "Rh", "Rh", "Rh", "Si", "Si", "Si", "Si", "Rh", "Rh", "Rh", "Rh", "Rh", "Rh", "Si", "Si", "Si", "Si", "Rh", "Rh", "Rh", "Rh", "Rh", "Rh", "Rh", "Rh", "Si", "Si", "Si", "Si", "Rh", "Rh", "Rh", "Rh", "Rh", "Rh", "Rh", "Rh", "Si", "Si", "Si", "Si", "Rh", "Rh", "Rh", "Rh", "Rh", "Rh", "Rh", "Rh", "Si", "Si", "Si", "Si", "Rh", "Rh", "Rh", "Rh", "Rh", "Rh", "Rh", "Rh", "Si", "Si", "Si", "Si", "Rh", "Rh", "Rh", "Rh", "Rh", "Rh", "Rh", "Rh", "Si", "Si", "Si", "Si", "Rh", "Rh", "Rh", "Rh", "Rh", "Rh", "Rh", "Rh", "Si", "Si", "Si", "Si", "Rh", "Rh", "Rh", "Rh"], "cartesian_positions_angstrom": [[-0.168, 8.516, -16.394], [-2.404, 5.351, -16.336], [-4.559, 11.531, -16.323], [-6.704, 8.492, -16.247], [-2.336, 3.04, -15.867], [-4.524, 9.209, -15.704], [-6.764, 6.189, -15.602], [-0.316, 6.244, -15.672], [-0.49, 1.718, -15.376], [1.583, 4.923, -15.386], [-2.586, 7.849, -15.31], [-4.853, 4.838, -15.223], [3.366, 5.941, -14.177], [1.365, 7.516, -14.199], [-0.866, 9.004, -14.156], [1.064, 2.968, -14.145], [-0.971, 4.245, -14.148], [-3.021, 10.381, -14.099], [-3.056, 5.825, -14.026], [-4.953, 7.361, -13.99], [-5.623, 9.938, -13.292], [-7.694, 6.91, -13.276], [-1.102, 6.874, -13.133], [1.085, 5.355, -12.89], [-5.601, 5.261, -12.804], [-3.49, 3.792, -12.752], [-1.192, 2.094, -12.742], [-3.119, 8.413, -12.295], [-4.237, 11.372, -11.926], [-1.476, 4.851, -11.755], [0.675, 3.277, -11.722], [-5.996, 7.726, -11.452], [0.72, 7.712, -11.294], [-4.662, 4.544, -10.33], [-2.46, 9.258, -9.736], [1.975, 3.342, -9.533], [-4.506, 10.895, -9.392], [-0.578, 4.106, -9.377], [-4.35, 6.06, -7.778], [-2.207, 1.733, -7.752], [0.086, 6.162, -7.685], [-2.175, 7.623, -7.67], [-6.498, 7.691, -7.607], [-0.057, 0.24, -7.416], [-2.185, 9.27, -5.463], [-6.555, 9.27, -5.463], [-2.185, 3.09, -5.463], [-4.37, 4.635, -5.463], [-4.37, 10.816, -5.463], [0.0, 4.635, -5.463], [-4.37, 6.18, -3.278], [-4.37, 12.361, -3.278], [0.0, 6.18, -3.278], [-2.185, 7.725, -3.278], [-6.555, 7.725, -3.278], [2.185, 7.725, -3.278], [-2.185, 9.27, -1.092], [-6.555, 9.27, -1.092], [-2.185, 3.09, -1.092], [-4.37, 4.635, -1.092], [-4.37, 10.816, -1.092], [0.0, 4.635, -1.092], [-4.37, 6.18, 1.092], [-8.74, 6.18, 1.092], [0.0, 6.18, 1.092], [-2.185, 7.725, 1.092], [-6.555, 7.725, 1.092], [2.185, 7.725, 1.092], [-2.185, 9.27, 3.278], [-6.555, 9.27, 3.278], [-2.185, 3.09, 3.278], [-4.37, 4.635, 3.278], [-4.37, 10.816, 3.278], [0.0, 4.635, 3.278], [-4.37, 6.18, 5.463], [-8.74, 6.18, 5.463], [0.0, 6.18, 5.463], [-2.185, 7.725, 5.463], [-6.555, 7.725, 5.463], [2.185, 7.725, 5.463], [-2.19, 9.402, 7.534], [0.046, 4.583, 7.579], [-2.202, 3.177, 7.557], [-4.416, 10.818, 7.671], [-4.375, 4.724, 7.721], [-6.545, 9.187, 7.725], [-2.231, 7.704, 9.526], [-0.02, 6.239, 9.634], [-2.121, 1.559, 9.635], [-4.328, 12.199, 9.974], [-6.578, 7.699, 10.008], [-4.37, 6.11, 10.108], [1.512, 4.818, 11.507], [-2.431, 10.543, 11.731], [-1.631, 5.372, 11.943], [-2.072, 2.507, 12.084], [-2.844, 7.983, 12.098], [-4.139, 4.516, 12.108], [-6.969, 8.306, 12.736], [-4.784, 11.395, 12.906], [-0.398, 8.283, 12.977], [-4.759, 6.748, 13.119], [-0.197, 3.634, 13.358], [1.793, 6.675, 13.464], [-7.004, 6.051, 14.087], [-4.9, 9.071, 14.172], [-0.5, 1.433, 14.143], [-4.956, 4.504, 14.332], [-2.66, 7.701, 14.378], [1.865, 4.375, 14.34], [-2.852, 3.156, 14.366], [-0.786, 6.202, 14.382], [1.273, 2.408, 15.421], [3.517, 5.606, 15.424], [-3.279, 5.701, 15.467], [-0.94, 8.731, 15.542], [0.947, 7.36, 15.77], [-3.42, 10.455, 15.873], [-1.322, 4.332, 15.832], [-5.593, 7.334, 15.912], [0.928, 5.041, 16.416], [-1.256, 1.978, 16.406], [-5.692, 5.063, 16.516], [-3.464, 8.207, 16.523], [-7.81, 6.592, 17.283], [-3.431, 3.535, 17.271], [-5.624, 9.694, 17.234], [-1.274, 6.587, 17.24], [0.964, 2.708, 17.935], [-3.423, 5.818, 17.961], [3.146, 5.808, 17.95], [-1.216, 8.889, 18.026], [-5.361, 7.195, 18.311], [-0.953, 4.08, 18.249], [-3.183, 10.272, 18.322], [1.213, 7.167, 18.234], [-0.638, 1.528, 19.299], [-5.004, 4.625, 19.321], [1.565, 4.608, 19.288], [-2.824, 7.701, 19.318], [-6.942, 5.99, 19.651], [-2.569, 2.894, 19.588], [-4.772, 9.084, 19.639], [-0.383, 5.985, 19.589], [-6.932, 8.291, 20.345], [-2.542, 5.19, 20.32], [-4.739, 11.388, 20.344], [-0.354, 8.284, 20.326], [-4.741, 6.748, 21.092], [-0.366, 3.66, 21.055], [-2.553, 9.839, 21.084], [1.815, 6.743, 21.055], [-0.386, 1.351, 21.754], [-4.747, 4.436, 21.768], [1.802, 4.44, 21.751], [-2.566, 7.528, 21.769], [-7.191, 6.161, 22.109], [-2.804, 3.063, 22.075], [-5.003, 9.254, 22.101], [-0.627, 6.157, 22.076], [1.197, 2.551, 23.118], [-3.152, 5.624, 23.116], [3.383, 5.637, 23.118], [-0.968, 8.719, 23.117], [-5.6, 7.358, 23.463], [-1.218, 4.259, 23.432], [-3.416, 10.445, 23.47], [0.964, 7.351, 23.436], [-1.244, 1.959, 24.141], [-5.603, 5.04, 24.132], [0.938, 5.051, 24.131], [-3.416, 8.129, 24.131], [-7.788, 6.588, 24.894], [-3.434, 3.508, 24.861], [-5.605, 9.677, 24.884], [-1.251, 6.601, 24.875], [0.94, 2.718, 25.574], [-3.379, 5.796, 25.61], [3.143, 5.826, 25.568], [-1.196, 8.871, 25.617], [-5.314, 7.152, 25.904], [-1.004, 4.096, 25.908], [-3.124, 10.241, 25.914], [1.188, 7.2, 25.907], [-0.647, 1.524, 26.936], [-4.959, 4.588, 26.946], [1.538, 4.639, 26.866], [-2.783, 7.682, 26.988], [-6.914, 5.968, 27.225], [-2.59, 2.904, 27.255], [-4.731, 9.058, 27.215], [-0.407, 6.006, 27.245], [-6.905, 8.298, 27.899], [-2.519, 5.183, 28.033], [-4.728, 11.355, 27.912], [-0.342, 8.269, 28.041]]}}, {"contact_face": "(010)", "contact_strains_percent": [2.8, -1.9], "area_angstrom2": 81.0, "formula": "Al36Rh56Sb36Si28", "electron_barrier_eV": 0.73, "hole_barrier_eV": 0.84, "interface_energy_J_per_m2": 0.74, "k_mesh": [4, 4, 1], "largest_force_eV_per_angstrom": 0.099, "relaxation_settled": true, "thickest_mixed_layer_angstrom": 0.0, "contact_atoms": 84, "contact_atoms_over_3.6_angstrom_from_the_semiconductors": 58, "structure_from_the_learned_potential": {"lattice_angstrom": [[4.37, 6.18, 0.0], [-8.74, 6.18, 0.0], [2.158, 0.002, 39.947]], "species": ["Rh", "Rh", "Rh", "Rh", "Rh", "Si", "Si", "Rh", "Si", "Si", "Rh", "Rh", "Si", "Si", "Si", "Si", "Rh", "Rh", "Rh", "Rh", "Rh", "Rh", "Rh", "Rh", "Al", "Al", "Sb", "Al", "Sb", "Sb", "Sb", "Sb", "Sb", "Al", "Al", "Al", "Al", "Al", "Sb", "Al", "Sb", "Sb", "Al", "Al", "Al", "Sb", "Sb", "Sb", "Al", "Al", "Al", "Sb", "Sb", "Sb", "Al", "Al", "Al", "Sb", "Sb", "Sb", "Al", "Al", "Al", "Sb", "Sb", "Sb", "Al", "Al", "Al", "Sb", "Sb", "Sb", "Al", "Al", "Al", "Sb", "Sb", "Sb", "Sb", "Sb", "Sb", "Al", "Al", "Al", "Al", "Al", "Al", "Sb", "Sb", "Sb", "Sb", "Sb", "Al", "Sb", "Al", "Al", "Rh", "Rh", "Rh", "Rh", "Rh", "Rh", "Rh", "Rh", "Si", "Si", "Si", "Si", "Rh", "Rh", "Si", "Si", "Rh", "Si", "Si", "Rh", "Rh", "Rh", "Rh", "Rh", "Rh", "Rh", "Si", "Si", "Rh", "Rh", "Si", "Si", "Rh", "Rh", "Rh", "Rh", "Rh", "Rh", "Si", "Si", "Si", "Si", "Rh", "Rh", "Rh", "Rh", "Rh", "Rh", "Rh", "Rh", "Si", "Si", "Rh", "Rh", "Si", "Si", "Rh", "Rh", "Rh", "Rh"], "cartesian_positions_angstrom": [[-4.621, 8.857, -16.269], [2.269, 4.755, -16.152], [0.175, 2.733, -16.053], [-1.975, 8.046, -16.06], [0.956, 8.362, -16.001], [-2.612, 4.444, -16.012], [-6.663, 7.521, -16.076], [-3.719, 11.722, -16.04], [-1.705, 10.49, -15.979], [2.916, 7.138, -16.024], [-4.336, 6.019, -15.986], [-0.437, 5.569, -15.921], [-0.446, 7.502, -14.321], [0.572, 4.126, -14.208], [-5.173, 11.173, -14.213], [-4.246, 7.63, -14.211], [-6.256, 9.018, -14.155], [-4.773, 3.669, -14.104], [-3.3, 9.804, -14.03], [-1.663, 3.617, -13.98], [1.464, 6.284, -13.911], [-2.418, 6.274, -13.868], [-6.137, 6.203, -13.809], [-0.209, 1.022, -13.665], [-4.205, 5.367, -12.446], [-0.593, 5.456, -12.446], [-1.956, 8.471, -12.286], [-3.559, 11.5, -12.262], [-2.177, 1.869, -12.183], [-6.997, 7.904, -11.984], [-0.074, 4.69, -9.897], [-4.334, 4.692, -9.832], [-4.359, 10.776, -9.826], [2.121, 3.15, -9.762], [-2.207, 3.078, -9.741], [-2.135, 9.318, -9.69], [0.005, 6.156, -7.652], [-4.361, 12.347, -7.651], [-6.566, 7.726, -7.646], [-4.37, 6.2, -7.635], [2.187, 7.677, -7.624], [-2.16, 7.684, -7.623], [-2.185, 9.27, -5.463], [-6.555, 9.27, -5.463], [-2.185, 3.09, -5.463], [-4.37, 4.635, -5.463], [-4.37, 10.816, -5.463], [0.0, 4.635, -5.463], [-4.37, 6.18, -3.278], [-4.37, 12.361, -3.278], [0.0, 6.18, -3.278], [-2.185, 7.725, -3.278], [-6.555, 7.725, -3.278], [2.185, 7.725, -3.278], [-2.185, 9.27, -1.092], [-6.555, 9.27, -1.092], [-2.185, 3.09, -1.092], [-4.37, 4.635, -1.092], [-4.37, 10.816, -1.092], [0.0, 4.635, -1.092], [-4.37, 6.18, 1.092], [-8.74, 6.18, 1.092], [0.0, 6.18, 1.092], [-2.185, 7.725, 1.092], [-6.555, 7.725, 1.092], [2.185, 7.725, 1.092], [-2.185, 9.27, 3.278], [-6.555, 9.27, 3.278], [-2.185, 3.09, 3.278], [-4.37, 4.635, 3.278], [-4.37, 10.816, 3.278], [0.0, 4.635, 3.278], [-4.37, 6.18, 5.463], [-8.74, 6.18, 5.463], [0.0, 6.18, 5.463], [-2.185, 7.725, 5.463], [-6.555, 7.725, 5.463], [2.185, 7.725, 5.463], [-4.352, 10.771, 7.62], [-4.374, 4.585, 7.622], [-0.017, 4.634, 7.645], [2.177, 3.107, 7.634], [-2.183, 3.076, 7.65], [-2.187, 9.244, 7.652], [-8.696, 6.223, 9.689], [-4.396, 6.167, 9.739], [-0.072, 6.238, 9.761], [2.189, 7.679, 9.821], [-6.525, 7.775, 9.829], [-2.264, 7.778, 9.898], [-0.451, 4.81, 11.985], [-4.363, 4.953, 12.177], [-1.397, 2.224, 12.261], [-4.167, 11.562, 12.29], [-6.416, 8.459, 12.44], [-2.795, 8.542, 12.448], [-2.405, 4.112, 13.666], [0.4, 3.114, 13.804], [-4.622, 9.353, 13.871], [-0.739, 9.387, 13.916], [-3.859, 6.697, 13.985], [3.23, 6.714, 14.037], [-6.98, 6.764, 14.108], [0.274, 5.923, 14.164], [2.295, 4.537, 14.222], [1.359, 8.083, 14.218], [-1.627, 7.227, 14.218], [-2.657, 10.594, 14.32], [-2.644, 8.663, 15.929], [-6.549, 9.108, 15.994], [-3.662, 4.053, 16.026], [0.456, 1.218, 15.982], [-1.554, 2.456, 16.044], [-4.82, 7.537, 16.008], [-0.131, 4.431, 16.083], [-5.624, 5.275, 16.004], [-4.186, 11.135, 16.063], [-2.034, 5.825, 16.06], [0.061, 7.85, 16.155], [1.91, 5.769, 16.277], [-0.097, 5.886, 18.102], [-4.456, 9.003, 17.959], [1.588, 7.754, 18.083], [-2.743, 10.807, 17.948], [-2.321, 4.02, 18.128], [-6.674, 7.073, 17.919], [-1.88, 7.448, 18.0], [2.533, 4.375, 18.053], [-0.714, 9.621, 18.017], [3.689, 6.67, 18.045], [-3.986, 6.225, 18.003], [0.315, 3.116, 18.055], [-1.477, 2.271, 20.048], [-5.848, 5.362, 19.904], [-0.322, 4.442, 20.044], [-4.691, 7.53, 19.907], [-3.778, 4.201, 19.982], [0.594, 1.11, 19.97], [-2.108, 6.008, 20.011], [-6.476, 9.097, 19.942], [1.856, 5.702, 20.004], [-2.512, 8.792, 19.95], [0.138, 7.913, 20.033], [-4.233, 11.0, 19.921], [-0.088, 5.916, 21.992], [-4.467, 8.97, 21.85], [1.626, 7.717, 22.002], [-2.785, 10.843, 21.869], [-2.304, 3.984, 22.034], [-6.694, 7.109, 21.825], [-1.841, 7.465, 21.902], [2.493, 4.356, 21.952], [-0.683, 9.762, 21.909], [3.655, 6.53, 21.934], [-4.058, 6.204, 21.902], [0.384, 3.137, 21.948]]}, "structure_relaxed_in_r2scan": {"lattice_angstrom": [[4.37, 6.18, 0.0], [-8.74, 6.18, 0.0], [2.174, -0.008, 39.955]], "species": ["Rh", "Rh", "Rh", "Rh", "Rh", "Si", "Si", "Rh", "Si", "Si", "Rh", "Rh", "Si", "Si", "Si", "Si", "Rh", "Rh", "Rh", "Rh", "Rh", "Rh", "Rh", "Rh", "Al", "Al", "Sb", "Al", "Sb", "Sb", "Sb", "Sb", "Sb", "Al", "Al", "Al", "Al", "Al", "Sb", "Al", "Sb", "Sb", "Al", "Al", "Al", "Sb", "Sb", "Sb", "Al", "Al", "Al", "Sb", "Sb", "Sb", "Al", "Al", "Al", "Sb", "Sb", "Sb", "Al", "Al", "Al", "Sb", "Sb", "Sb", "Al", "Al", "Al", "Sb", "Sb", "Sb", "Al", "Al", "Al", "Sb", "Sb", "Sb", "Sb", "Sb", "Sb", "Al", "Al", "Al", "Al", "Al", "Al", "Sb", "Sb", "Sb", "Sb", "Sb", "Al", "Sb", "Al", "Al", "Rh", "Rh", "Rh", "Rh", "Rh", "Rh", "Rh", "Rh", "Si", "Si", "Si", "Si", "Rh", "Rh", "Si", "Si", "Rh", "Si", "Si", "Rh", "Rh", "Rh", "Rh", "Rh", "Rh", "Rh", "Si", "Si", "Rh", "Rh", "Si", "Si", "Rh", "Rh", "Rh", "Rh", "Rh", "Rh", "Si", "Si", "Si", "Si", "Rh", "Rh", "Rh", "Rh", "Rh", "Rh", "Rh", "Rh", "Si", "Si", "Rh", "Rh", "Si", "Si", "Rh", "Rh", "Rh", "Rh"], "cartesian_positions_angstrom": [[-4.648, 8.887, -16.264], [2.257, 4.791, -16.144], [0.177, 2.768, -16.082], [-2.035, 8.018, -16.052], [0.883, 8.37, -16.041], [-2.638, 4.454, -15.996], [-6.676, 7.532, -16.094], [-3.73, 11.74, -16.035], [-1.709, 10.484, -15.973], [2.892, 7.202, -16.022], [-4.367, 6.039, -15.984], [-0.438, 5.582, -15.931], [-0.465, 7.505, -14.344], [0.592, 4.169, -14.234], [-5.188, 11.146, -14.226], [-4.22, 7.657, -14.226], [-6.29, 8.996, -14.158], [-4.772, 3.678, -14.079], [-3.258, 9.836, -14.037], [-1.639, 3.597, -13.994], [1.47, 6.339, -13.929], [-2.437, 6.226, -13.857], [-6.13, 6.204, -13.804], [-0.18, 1.011, -13.709], [-4.24, 5.378, -12.432], [-0.574, 5.454, -12.465], [-1.949, 8.453, -12.289], [-3.571, 11.518, -12.276], [-2.114, 1.852, -12.165], [-7.006, 7.899, -11.972], [-0.06, 4.693, -9.892], [-4.317, 4.665, -9.82], [-4.346, 10.768, -9.83], [2.13, 3.149, -9.765], [-2.171, 3.061, -9.739], [-2.122, 9.297, -9.698], [0.002, 6.156, -7.658], [-4.353, 12.344, -7.66], [-6.561, 7.73, -7.636], [-4.37, 6.197, -7.644], [2.192, 7.675, -7.61], [-2.163, 7.688, -7.608], [-2.185, 9.27, -5.463], [-6.555, 9.27, -5.463], [-2.185, 3.09, -5.463], [-4.37, 4.635, -5.463], [-4.37, 10.816, -5.463], [0.0, 4.635, -5.463], [-4.37, 6.18, -3.278], [-4.37, 12.361, -3.278], [0.0, 6.18, -3.278], [-2.185, 7.725, -3.278], [-6.555, 7.725, -3.278], [2.185, 7.725, -3.278], [-2.185, 9.27, -1.092], [-6.555, 9.27, -1.092], [-2.185, 3.09, -1.092], [-4.37, 4.635, -1.092], [-4.37, 10.816, -1.092], [0.0, 4.635, -1.092], [-4.37, 6.18, 1.092], [-8.74, 6.18, 1.092], [0.0, 6.18, 1.092], [-2.185, 7.725, 1.092], [-6.555, 7.725, 1.092], [2.185, 7.725, 1.092], [-2.185, 9.27, 3.278], [-6.555, 9.27, 3.278], [-2.185, 3.09, 3.278], [-4.37, 4.635, 3.278], [-4.37, 10.816, 3.278], [0.0, 4.635, 3.278], [-4.37, 6.18, 5.463], [-8.74, 6.18, 5.463], [0.0, 6.18, 5.463], [-2.185, 7.725, 5.463], [-6.555, 7.725, 5.463], [2.185, 7.725, 5.463], [-4.352, 10.776, 7.607], [-4.367, 4.584, 7.61], [-0.01, 4.64, 7.636], [2.181, 3.106, 7.644], [-2.172, 3.073, 7.66], [-2.187, 9.245, 7.659], [-8.684, 6.202, 9.698], [-4.362, 6.15, 9.739], [-0.062, 6.237, 9.766], [2.204, 7.675, 9.829], [-6.509, 7.752, 9.819], [-2.251, 7.782, 9.894], [-0.464, 4.809, 11.975], [-4.309, 4.941, 12.167], [-1.396, 2.244, 12.277], [-4.15, 11.54, 12.29], [-6.44, 8.466, 12.43], [-2.77, 8.54, 12.468], [-2.375, 4.097, 13.71], [0.413, 3.109, 13.803], [-4.636, 9.31, 13.856], [-0.727, 9.432, 13.933], [-3.833, 6.683, 13.998], [3.281, 6.741, 14.039], [-6.97, 6.766, 14.079], [0.253, 5.901, 14.162], [2.321, 4.562, 14.228], [1.351, 8.053, 14.225], [-1.601, 7.259, 14.235], [-2.667, 10.592, 14.344], [-2.635, 8.672, 15.932], [-6.565, 9.123, 15.985], [-3.677, 4.109, 16.022], [0.463, 1.208, 15.974], [-1.559, 2.463, 16.037], [-4.836, 7.539, 15.996], [-0.138, 4.436, 16.096], [-5.689, 5.275, 16.041], [-4.238, 11.101, 16.054], [-2.023, 5.857, 16.084], [0.06, 7.876, 16.144], [1.893, 5.79, 16.268], [-0.091, 5.89, 18.12], [-4.476, 8.976, 17.956], [1.58, 7.767, 18.088], [-2.769, 10.803, 17.952], [-2.306, 4.03, 18.111], [-6.675, 7.116, 17.928], [-1.878, 7.46, 18.008], [2.52, 4.387, 18.049], [-0.696, 9.627, 18.027], [3.699, 6.675, 18.034], [-4.012, 6.216, 17.993], [0.302, 3.112, 18.04], [-1.494, 2.277, 20.06], [-5.865, 5.367, 19.894], [-0.326, 4.441, 20.041], [-4.696, 7.531, 19.915], [-3.774, 4.198, 19.98], [0.597, 1.107, 19.976], [-2.13, 6.027, 20.009], [-6.499, 9.116, 19.946], [1.867, 5.725, 20.014], [-2.502, 8.816, 19.942], [0.118, 7.902, 20.046], [-4.253, 10.991, 19.91], [-0.106, 5.886, 22.0], [-4.458, 8.979, 21.836], [1.603, 7.711, 22.002], [-2.789, 10.857, 21.868], [-2.304, 4.024, 22.028], [-6.674, 7.119, 21.844], [-1.851, 7.476, 21.907], [2.494, 4.368, 21.947], [-0.671, 9.764, 21.922], [3.675, 6.535, 21.927], [-4.068, 6.2, 21.914], [0.36, 3.125, 21.963]]}}], "notes_on_the_results": {"notes": ["the search could add or remove atoms at the chemical potentials given, as if from a reservoir, and the interface energy includes what that gained; had the two crystals been their only source, with pure elements left over, the same cells would give 0.58 J/m², or less if those elements reacted in turn"]}, "run_times": ["structure search with the learned potential PET-MAD, 2 runs (156 to 196 atoms): 836 to 1,076 s each on 16 vCPUs (AMD EPYC).", "r²SCAN relaxation in our DFT code, 2 runs (156 to 196 atoms): 159 to 303 s each on 16 vCPUs (AMD EPYC).", "r²SCAN single point in our DFT code (196 atoms): 1,022 s on 60 vCPUs (Intel Xeon).", "r²SCAN single point in our DFT code (156 atoms): 278 s on 16 vCPUs (AMD EPYC)."]}